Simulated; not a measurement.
{"formula": "SrSbF5", "space_group": "Pbcm", "property": "spin–orbit splittings at the band edges", "method": {"name": "r²SCAN with spin–orbit coupling", "program": "dft", "known_error": "In our tests on 11 semiconductors with no atom heavier than tellurium, r²SCAN's split-off energies were typically 5% under the measured ones (in Carrier and Wei, arXiv:cond-mat/0403409), while its gaps are usually too narrow, and its spin splittings have had only one test against measurement (Sakano et al., arXiv:1205.3005)."}, "notes": ["The bands, and so the gap, were made self-consistent with spin–orbit coupling, with no atom moved.", "The crystal has an inversion, which with time reversal keeps every level twofold, so no band's spins are split.", "Coordinates of k are in the reciprocal axes of the conventional cell.", "The remaining notes are on the crystal's structure and ground state.", "The gap of a halide in r²SCAN is typically 25 to 35% too narrow, by our tests."], "caution": "The crystal's structure or ground state is in some doubt; see the notes after the results.", "values": {"r²SCAN_gap_without_the_coupling_eV": 5.32, "r²SCAN_gap_with_the_coupling_eV": 5.28, "valence_top_at": "zone-boundary point k = (0.5, 0, 0)", "conduction_bottom_at": "Γ", "valence_spin_splitting_meV": 0, "valence_spin_splitting_coefficient_α_eV_Å": 0, "conduction_spin_splitting_meV": 0, "conduction_spin_splitting_coefficient_α_eV_Å": 0}, "structure": {"cell": {"a": 4.403, "b": 8.801, "c": 11.179}, "sites": [["Sr", "4c", 0.013, 0.25, 0], ["Sb", "4d", 0.3922, 0.0541, 0.25], ["F", "4d", 0.0764, 0.2146, 0.25], ["F", "8e", 0.0897, 0.5117, 0.6129], ["F", "8e", 0.4743, 0.703, 0.1119]], "relaxed_in": "r²SCAN", "starting_structure": "a measured one from the Crystallography Open Database"}, "ground_state": {"method": "r²SCAN", "program": "dft", "energy_above_hull_meV_per_atom": 0, "magnetic_order": "none"}, "notes_on_the_results": {"notes": ["Without the coupling, neither edge is a threefold level that lies clear of the other bands, so no split-off energy is given.", "The remaining notes are on the crystal's structure and ground state.", "Learned potentials relaxed some other structures of this formula and put them higher, and DFT didn't calculate them, so one may still be lower."]}, "run_times": {"this_property": ["r²SCAN+SOC single point with band energies (28 atoms, 24 k-points, with a search for the band edges over many further k-points): 28 s on 16 vCPUs (AMD EPYC)."]}}